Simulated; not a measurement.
{"formula": "Fe3C", "space_group": "P6_322", "property": "Bader charges", "method": {"name": "r²SCAN, with Bader's analysis of the density", "program": "our DFT code", "known_error": "In our tests on over 100 crystals, our DFT code's and VASP's mean charges of an element differed by 0.01 e in the median, and by about 0.3 e at most, in perchlorates, where our DFT code's match a calculation with all the electrons."}, "notes": ["A Bader charge is not an oxidation state: in a salt it's usually smaller, and in an alloy it also counts how the atoms share the space.", "Our own script averages the atoms' charges, and gives any maximum of the density on a bond between two like atoms of a non-metal or metalloid to those atoms.", "Electrons between the atoms, as in an electride, count as an atom's unless the density has a maximum there.", "The remaining notes are on the crystal's structure and ground state.", "r²SCAN puts the magnetic metals Cr, Fe and Co too low in energy beside many of their compounds, so one that has been made can seem unstable, most of all where that element is among its competing phases.", "r²SCAN can give a metal moments that are too large, or that the real one lacks, and can choose the wrong order."], "values": {"mean_charges_e": {"Fe": 0.45, "C": -1.36}, "mean_basin_volumes_Å3": {"Fe": 10.6, "C": 8.9}}, "structure": {"cell": {"a": 4.664, "c": 4.32}, "sites": [["Fe", "6g", 0.3165, 0, 0], ["C", "2c", "1/3", "2/3", 0.25]], "relaxed_in": "r²SCAN", "starting_structure": "a calculated one from the Materials Project"}, "ground_state": {"method": "r²SCAN", "program": "our DFT code", "energy_above_hull_meV_per_atom": 149, "magnetic_order": "ferromagnetic"}, "run_times": {"this_property": ["Our DFT code, r²SCAN single point with Bader charges (8 atoms, 1,296 k-points, spin-polarised): 66 s on 4 vCPUs (AMD EPYC)."]}}